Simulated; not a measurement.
{"formula": "ZrWAl", "space_group": "Imma", "property": "Bader charges", "method": {"name": "r²SCAN, with Bader's analysis of the density", "program": "our DFT code", "known_error": "In our tests on over 100 crystals, our DFT code's and VASP's mean charges of an element differed by 0.01 e in the median, and by about 0.3 e at most, in perchlorates, where our DFT code's match a calculation with all the electrons."}, "notes": ["A Bader charge is not an oxidation state: in a salt it's usually smaller, and in an alloy it also counts how the atoms share the space.", "Our own script averages the atoms' charges, and gives any maximum of the density on a bond between two like atoms of a non-metal or metalloid to those atoms.", "Electrons between the atoms, as in an electride, count as an atom's unless the density has a maximum there.", "The values leave out spin–orbit coupling."], "values": {"mean_charges_e": {"Zr": 1.34, "W": -2.33, "Al": 0.99}, "mean_basin_volumes_Å3": {"Zr": 15.4, "W": 27.8, "Al": 10.6}}, "structure": {"cell": {"a": 5.294, "b": 5.349, "c": 7.611}, "sites": [["Zr", "4e", 0, 0.25, 0.6193], ["W", "4c", 0.25, 0.25, 0.25], ["Al", "4a", 0, 0, 0]], "relaxed_in": "r²SCAN", "starting_structure": "a calculated one from the Alexandria database"}, "ground_state": {"method": "r²SCAN", "program": "our DFT code", "energy_above_hull_meV_per_atom": 83, "magnetic_order": "none"}, "run_times": {"this_property": ["Our DFT code, r²SCAN single point with Bader charges (6 atoms, 800 k-points): 33 s on 4 vCPUs (Intel Xeon)."]}}